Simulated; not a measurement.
{"formula": "Ca3AgAl3Ge2", "space_group": "P-62m", "property": "surface energy and work function", "of": {"face": "(1 0 -1 0)", "termination": "Ca, with Ge at 0.58 Å beneath it as cut"}, "method": {"name": "r²SCAN on a slab", "program": "dft", "known_error": "In our r²SCAN tests, work functions were 0.2 eV too low on average and up to 0.7 (37 faces of 16 crystals), and five elements' mean surface energies within 21% of measurement; compounds' are untested."}, "notes": ["The surface stress is rough: in our test on one face of a metal, it went from 0.8 to 1.9 N/m with the mesh and the thickness.", "The cut breaks 12.8 Ca–Al (3.23 Å), 12.8 Ca–Ca (3.61 Å), 12.8 Ca–Ge (3.05 Å) and 6.4 Al–Ge (2.73 Å) bonds per nm², for the two new faces together.", "The slab is bare and stoichiometric. A learned potential (PET-OMat) chose its cut and starting positions, from which r²SCAN relaxed it. A reconstruction may have been missed, and no other thickness was tried."], "values": {"surface_energy_J_per_m2": 1.02, "work_function_eV": 2.92, "tensile_surface_stress_averaged_over_directions_N_per_m": 0.9, "outer_atoms_move_out_from_slab_middle_A": {"Ca": -0.03}}, "structure": {"cell": {"a": 7, "c": 4.448}, "sites": [["Ca", "3f", 0.4281, 0, 0], ["Ag", "1a", 0, 0, 0], ["Al", "3g", 0.7618, 0, 0.5], ["Ge", "2d", "1/3", "2/3", 0.5]], "relaxed_in": "r²SCAN", "starting_structure": "a calculated one from the Alexandria database", "slab": {"atoms": 27, "thickness_A": 18.2, "surface_cell": {"a": 4.45, "b": 7.0, "gamma": 90.0}}}, "ground_state": {"method": "r²SCAN", "program": "dft", "energy_above_hull_meV_per_atom": 0, "magnetic_order": "none"}, "run_times": {"this_property": ["The learned potential PET-OMat, first guess at the structure, which DFT may not use (9 atoms): 10 s on 4 vCPUs (Intel Xeon).", "The learned potential PET-OMat, screening and relaxations of candidate slabs, 3 runs (at most 112 atoms): from 30 s (1 face) to 4.2 min (11 faces) on 16 vCPUs (AMD EPYC), summing to 5.2 min.", "r²SCAN relaxation in a fixed cell, 4 runs (cell with vacuum): from 47 s (27 atoms, 36 k-points, 4 steps) to 5.0 min (72 atoms, 15 k-points, 6 steps) on 16 vCPUs (Intel Xeon), summing to 7.9 min.", "r²SCAN single point, 5 runs: from 27 s (27 atoms, 64 k-points, cell with vacuum) to 3.6 min (72 atoms, 28 k-points, cell with vacuum) on 16 vCPUs (Intel Xeon), summing to 8.7 min.", "r²SCAN single point, 3 runs (9 atoms): from 35 s (960 k-points) to 2.1 min (1,176 k-points) on 4 vCPUs (Intel Xeon), summing to 4.2 min.", "Together these used 6.1 vCPU-hours.", "These runs were for 4 cuts of its faces together."]}}